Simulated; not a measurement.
{"formula": "SmMo6Se8", "space_group": "R-3", "property": "Bader charges", "method": {"name": "r²SCAN, with Bader's analysis of the density", "program": "our DFT code", "known_error": "In our tests on ten compounds of lanthanides with 4f in the core, our DFT code's charge on the lanthanide was 0.03 to 0.08 e higher than VASP's, and no other element's differed by more."}, "notes": ["Sites are numbered by element in the order of the structure's list, and are given only where an element's atoms differ by 0.05 e or more.", "A Bader charge is not an oxidation state: in a salt it's usually smaller, and in an alloy it also counts how the atoms share the space.", "Our own script averages the atoms' charges, and gives any maximum of the density on a bond between two like atoms of a non-metal or metalloid to those atoms.", "Electrons between the atoms, as in an electride, count as an atom's unless the density has a maximum there.", "The remaining notes are on the crystal's structure and ground state.", "Sm is calculated as trivalent, with its 4f electrons held in the core, so their moment and levels are left out. Its PAW file is pslibrary's, regenerated with an added f projector that was set by agreement with VASP."], "values": {"mean_charges_e": {"Sm": 1.91, "Mo": 0.82, "Se": -0.85}, "charges_of_unlike_sites_e": {"Se1": -0.81, "Se2": -0.87}, "mean_basin_volumes_Å3": {"Sm": 19.2, "Mo": 14.2, "Se": 26.0}}, "structure": {"cell": {"a": 9.526, "c": 11.923}, "sites": [["Sm", "3a", 0, 0, 0], ["Mo", "18f", 0.0163, 0.1687, 0.4072], ["Se", "6c", 0, 0, 0.2396], ["Se", "18f", 0.0037, 0.6278, 0.7489]], "relaxed_in": "r²SCAN", "starting_structure": "a calculated one from the Materials Project"}, "ground_state": {"method": "r²SCAN", "program": "our DFT code", "energy_above_hull_meV_per_atom": 1, "magnetic_order_without_4f_moments": "none"}, "notes_on_the_results": {"notes": ["The remaining notes are on the crystal's structure and ground state.", "The ground state's Fermi level lies about 0.2 eV below a gap of about 0.9 eV, with 1 hole between them for every 15 atoms."]}, "run_times": {"this_property": ["Our DFT code, r²SCAN single point with Bader charges (15 atoms, 320 k-points): 13 s on 16 vCPUs (AMD EPYC)."]}}